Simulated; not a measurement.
{"formula": "Ta3Zn2N", "space_group": "P4_132", "property": "surface energy and work function", "of": {"face": "(1 1 1)", "terminations": ["3 Ta, with 3 Zn at 0.56 Å beneath it as cut", "Ta3N3, with 3 Ta at 0.66 Å beneath it as cut"]}, "method": {"name": "r²SCAN on a slab", "program": "dft", "known_error": "In our r²SCAN tests, work functions were 0.2 eV too low on average and up to 0.7 (37 faces of 16 crystals), and five elements' mean surface energies within 21% of measurement; compounds' are untested."}, "notes": ["The surface stress is rough: in our test on one face of a metal, it went from 0.8 to 1.9 N/m with the mesh and the thickness.", "The cut breaks 32.3 Ta–Zn (2.86 to 2.97 Å), 14.3 Ta–Ta (2.94 Å), 7.2 Ta–N (2.17 Å) and 3.6 Zn–Zn (2.57 Å) bonds per nm², for the two new faces together.", "The slab's two sides differ, so its energy and stress are their means, and any pair of numbers is in the order of the terminations.", "The slab is bare and stoichiometric. A learned potential (PET-OMat) chose its cut and starting positions, from which r²SCAN relaxed it, with its middle held. A reconstruction may have been missed, and no other thickness was tried.", "The values leave out spin–orbit coupling."], "structure": {"cell": {"a": 6.949}, "sites": [["Ta", "12d", 0.125, 0.2068, 0.4568], ["Zn", "8c", 0.0713, 0.0713, 0.0713], ["N", "4a", 0.375, 0.375, 0.375]], "relaxed_in": "r²SCAN", "starting_structure": "a calculated one from the Alexandria database", "slab": {"atoms": 72, "thickness_A": 12.0, "surface_cell": {"a": 9.83, "b": 9.83, "gamma": 60.0}}}, "values": {"mean_surface_energy_J_per_m2": 2.64, "work_function_eV": [4.12, 3.99], "mean_tensile_surface_stress_averaged_over_directions_N_per_m": 1.8, "outer_atoms_move_out_from_slab_middle_A": [{"Ta": -0.15}, {"Ta": -0.09, "N": -0.17}]}, "ground_state": {"method": "r²SCAN", "program": "dft", "energy_above_hull_meV_per_atom": 14, "magnetic_order": "none"}, "notes_on_the_results": {"notes": ["Another cut of this face gives 2.67 J/m², as the mean of its two sides."]}, "run_times": {"this_property": ["The learned potential PET-OMat, first guess at the structure, which DFT may not use (24 atoms): 6 s on 4 vCPUs (AMD EPYC).", "The learned potential PET-OMat, screening and relaxations of candidate slabs, 4 runs: from 37 s (at most 112 atoms, 1 face) to 80 s (at most 112 atoms, 5 faces) on 16 vCPUs, summing to 4.1 min.", "r²SCAN relaxation in a fixed cell (72 atoms, 24 k-points, cell with vacuum, 5 steps): 6 s on one H100 GPU.", "r²SCAN single point, 3 runs: from 3.0 min (72 atoms, 48 k-points, cell with vacuum) to 8.0 min (24 atoms, 612 k-points) on 4 vCPUs (AMD EPYC), summing to 16 min.", "r²SCAN relaxation in a fixed cell, 5 runs (cell with vacuum): from 43 s (72 atoms, 16 k-points, 6 steps) to 5.9 min (96 atoms, 18 k-points, 7 steps) on 16 vCPUs (AMD EPYC), summing to 13 min.", "r²SCAN single point, 8 runs: from 27 s (24 atoms, 640 k-points) to 4.8 min (96 atoms, 36 k-points, cell with vacuum) on 16 vCPUs (AMD EPYC), summing to 15 min.", "Together these used 9.6 vCPU-hours and 6 s of an H100.", "These runs were for 6 cuts of its faces together."]}}